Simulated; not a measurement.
{"title": "Diffusion of O through IrSi, as an interstitial", "series": ["Light impurities in IrSi, between the sites", "O in silicides, between the sites"], "method": "Plane-wave PAW DFT in VASP 6.6.1, in a neutral periodic cell of the ideal crystal, of fixed size, with no spin–orbit coupling. The supercells have no spin, though PBEsol tested the guest's main structures for a moment. The learned potentials PET-OMat-S 1.0 and PET-MAD-S 1.6 proposed structures and shaped the optimiser's steps, and give none of the values. r²SCAN relaxed them with quicker settings: a coarse 2×2×2 k-mesh, a smearing of 0.2 eV, a cutoff of 400 eV, and softer PAW datasets, some with fewer semicore shells. Those also gave the guest's force constants, by central differences with the host held still. Its final energies are single points at 500 eV, with the recommended or harder datasets, on a 5×5×5 mesh in the coarse mesh's density (Harris's energy), extrapolated from a smearing of 0.1 eV to none. For those each structure was given any symmetry that it had within 0.1 Å, and stretched to those datasets' lattice, which was relaxed at 800 eV. r²SCAN+rVV10, PBEsol and RPBE gave single points at those structures on the coarse mesh, stretched to each one's own lattice (for r²SCAN+rVV10 only to first order, by the pressure), and take r²SCAN's correction for the mesh and its force constants. Each relaxed its own gases and elements.", "search": "Between them the potentials found 25 forms and tried 108 paths. r²SCAN's runs on those that could matter numbered 52 for single points, 5 for relaxations and 6 for searches for saddles. Each new saddle that converged was followed down to its ends. Twenty random cases were searched again, harder and from another seed but with the same potentials. They gave no path that was over 0.02 eV (1%) lower. The guest may push out a host atom that stays near, but the crystal has no other defect. In a real film, grain boundaries are often much faster than the lattice.", "definitions": "A migration barrier is the highest saddle of the lowest path found on which the guest can travel without end in those directions, over its lowest form. Directions are on the conventional cell's three axes. The diffusivity is a lone interstitial's, from harmonic transition-state theory for each hop found, summed over the crystal's network of them. It counts only the guest's own vibrations, and leaves out the host's, tunnelling, recrossing, expansion, melting and changes of phase. The theory fails where a barrier is under a few kT, and an error of 0.1 eV is 0.75 decades at 400 °C. The activation energy and D₀ are those of the tangent to ln D against 1/kT. The permeability is the interstitials' steady flux times a film's thickness, with 1 bar of each named gas on one side and no guest on the other. It assumes a dilute solution, surfaces in equilibrium with the gases, and that no compound of the guest forms, so under a reactive gas it's only a coefficient, to be scaled down to the guest's real activity. A relaxation volume is the defect's swelling of the crystal at a fixed shape: the rise in the cell's pressure times its volume, over the bulk modulus for an even scaling of the perfect crystal. A free crystal's can differ much where the crystal is anisotropic or its atoms shift under pressure, and a small one even in sign. The strain energy is roughly what the even swelling would release, and hasn't been taken off.", "known_errors": "The main method was set against measurements of B, C, N or O in compounds: 1 of its activation energies was off by 8% (0.17 eV too high). That had too few cases for a verdict. Any other quantity here is unchecked. In tests, a still finer mesh moved barriers by up to 0.04 eV (3%) in eight cases, harder datasets at 600 eV by up to 0.01 eV (1%) in six, and a self-consistent density by as much in five. The fine mesh's own correction can be 0.2 eV (about 10%), so the path that the coarse one chose may not be quite the lowest. The cell's size wasn't tested. Relaxation volumes come from the coarse mesh, and were up to 12% off for five interstitials, and probably about 20% for copper's vacancy, though one doubtful test gave 50%. A hop that seemed to lie well under the highest had only one single point, which can miss its top.", "doubts": ["Some of these results are doubtful; see the notes after them."], "host": {"name": "IrSi", "structure": "MnP type", "space_group": "Pnma (62)", "r²SCAN lattice constants, Å": [5.548, 3.262, 6.273], "r²SCAN bulk modulus, under a uniform stretch with no relaxation, GPa": 263, "supercell": "96 sites, about 12 Å or more from their images", "formation energy, eV per atom": {"r²SCAN": -0.74, "r²SCAN+rVV10": -0.74, "PBEsol": -0.74, "RPBE": -0.68}, "r²SCAN mean Bader charges, e": {"Ir": -1.24, "Si": 1.24}}, "traps": "In r²SCAN, the Ir vacancy binds this guest by 2.37 eV. In r²SCAN, the Si vacancy binds this guest by 1.21 eV. With vacancies in equilibrium, r²SCAN has at most about 10^-4 of the guests as interstitials at 400 °C. So a measured diffusivity would be that much lower, unless the guest moves faster with vacancies, which wasn't calculated. Such traps lower the effective diffusivity, but not the steady permeation by interstitials.", "values": {"migration barrier along [0 1 0], eV": {"static": {"r²SCAN": 0.33, "r²SCAN+rVV10": 0.29, "PBEsol": 0.17, "RPBE": 0.26}, "with zero-point energies": {"r²SCAN": 0.3, "r²SCAN+rVV10": 0.27, "PBEsol": 0.13, "RPBE": 0.22}}, "migration barrier in all three dimensions, eV": {"static": {"r²SCAN": 1.09, "r²SCAN+rVV10": 1.13, "PBEsol": 1.26, "RPBE": 0.99}, "with zero-point energies": {"r²SCAN": 1.06, "r²SCAN+rVV10": 1.1, "PBEsol": 1.22, "RPBE": 0.94}}, "agreement": "r²SCAN, r²SCAN+rVV10, PBEsol and RPBE put the lowest static barrier from 0.17 to 0.33 eV, a spread of 48% of r²SCAN's value. Only r²SCAN is at its own minimum and saddle, which may explain part of that.", "diffusivity in the fastest direction": {"direction, in r²SCAN at 400 °C": "along [0 1 0]", "log₁₀ D, with D in m²/s": {"100 °C": {"r²SCAN": -11.1, "r²SCAN+rVV10": -10.8, "PBEsol": -8.9, "RPBE": -10.2}, "400 °C": {"r²SCAN": -9.3, "r²SCAN+rVV10": -9.1, "PBEsol": -8.0, "RPBE": -8.8}, "800 °C": {"r²SCAN": -8.4, "r²SCAN+rVV10": -8.3, "PBEsol": -7.6, "RPBE": -8.1}}, "activation energy at 400 °C, eV": {"r²SCAN": 0.31, "r²SCAN+rVV10": 0.29, "PBEsol": 0.14, "RPBE": 0.24}, "log₁₀ D₀ at 400 °C, with D₀ in m²/s": {"r²SCAN": -6.9, "r²SCAN+rVV10": -7.0, "PBEsol": -7.0, "RPBE": -7.0}}, "diffusivity in the slowest direction": {"direction, in r²SCAN at 400 °C": "along [1 0 0]", "log₁₀ D, with D in m²/s": {"100 °C": {"r²SCAN": -20.9, "r²SCAN+rVV10": -21.3, "PBEsol": -22.8, "RPBE": -19.5}, "400 °C": {"r²SCAN": -14.4, "r²SCAN+rVV10": -14.6, "PBEsol": -15.3, "RPBE": -13.7}, "800 °C": {"r²SCAN": -11.5, "r²SCAN+rVV10": -11.5, "PBEsol": -11.9, "RPBE": -11.0}}, "activation energy at 400 °C, eV": {"r²SCAN": 1.07, "r²SCAN+rVV10": 1.1, "PBEsol": 1.24, "RPBE": 0.97}, "log₁₀ D₀ at 400 °C, with D₀ in m²/s": {"r²SCAN": -6.5, "r²SCAN+rVV10": -6.4, "PBEsol": -6.0, "RPBE": -6.5}}, "log₁₀ of the permeability in the fastest direction, in atoms m⁻¹ s⁻¹": {"under O₂": {"100 °C": {"r²SCAN": 11.3, "r²SCAN+rVV10": 12.3, "PBEsol": 13.2, "RPBE": 6.5}, "400 °C": {"r²SCAN": 14.0, "r²SCAN+rVV10": 14.5, "PBEsol": 15.0, "RPBE": 11.3}, "800 °C": {"r²SCAN": 15.2, "r²SCAN+rVV10": 15.6, "PBEsol": 15.8, "RPBE": 13.5}}, "under H₂O and H₂": {"100 °C": {"r²SCAN": -17.0, "r²SCAN+rVV10": -15.9, "PBEsol": -17.1, "RPBE": -20.3}, "400 °C": {"r²SCAN": -0.6, "r²SCAN+rVV10": 0.0, "PBEsol": -0.7, "RPBE": -2.4}, "800 °C": {"r²SCAN": 7.2, "r²SCAN+rVV10": 7.5, "PBEsol": 7.1, "RPBE": 6.0}}}}, "the lowest form, in r²SCAN": {"form": "The guest lies 1.22 Å from the nearest site, which is one of Si.", "guest's nearest atoms' distances, Å": {"Si": [1.67], "Ir": [2.14, 2.15, 2.15]}, "guest's Bader charge, e": -1.28, "guest's Bader volume, Å³": 9.4, "quanta of the guest's vibrations, meV": [55, 56, 82], "relaxation volume, Å³": 10.4, "strain energy of the fixed cell, eV": 0.07, "atoms around the guest (x y z from it, Å)": "Si 1.67 0.00 0.04; Ir -0.53 0.00 -2.07; Ir -0.54 1.91 0.82; Ir -0.54 -1.91 0.82; Si -1.57 0.00 2.22; Si -2.35 1.68 -0.93; Si -2.35 -1.68 -0.93; Ir 2.25 1.84 1.35; Ir 2.25 -1.84 1.35; Ir 2.24 0.00 -2.29"}, "the highest saddle for travel along [0 1 0], in r²SCAN": {"on a hop in which": "the guest moves 1.32 Å", "form": "The guest lies 1.18 Å from the nearest site, which is one of Si. Site with no atom of its own within 0.7 Å: Si (1.2 Å from the guest). An atom of Si (1.7 Å from the guest) lies off the sites, or shares one.", "guest's nearest atoms' distances, Å": {"Si": [1.72, 1.78, 2.01], "Ir": [2.05]}, "guest's Bader charge, e": -1.6, "guest's Bader volume, Å³": 9.8, "quanta of the guest's vibrations across the path, meV": [58, 86], "relaxation volume, Å³": 8.4, "strain energy of the fixed cell, eV": 0.04, "atoms around the guest (x y z from it, Å)": "Si -1.14 -0.13 -1.28; Si 1.01 1.46 0.11; Si 1.02 -1.72 0.14; Ir -0.04 -0.28 2.03; Ir -0.01 1.78 -2.28; Ir 0.00 -2.04 -2.18; Ir 2.74 -0.19 1.19; Ir -2.82 -0.21 1.16; Si -1.02 3.12 -0.57; Si 1.64 -0.13 -2.91; Ir 0.01 3.02 1.62; Si -1.74 1.43 2.60; Ir 2.76 1.47 -1.49"}, "the highest saddle for travel in all three dimensions, in r²SCAN": {"on a hop in which": "the guest moves 1.38 Å", "form": "The guest lies 0.86 Å from the nearest site, which is one of Si. Site with no atom of its own within 0.7 Å: Si (0.9 Å from the guest). An atom of Si (1.6 Å from the guest) lies off the sites, or shares one.", "guest's nearest atoms' distances, Å": {"Si": [1.59], "Ir": [2.01]}, "guest's Bader charge, e": -1.35, "guest's Bader volume, Å³": 10.2, "quanta of the guest's vibrations across the path, meV": [17, 111], "relaxation volume, Å³": 13.0, "strain energy of the fixed cell, eV": 0.1, "atoms around the guest (x y z from it, Å)": "Si 1.07 0.00 -1.18; Ir -1.03 0.00 1.72; Ir -0.98 -1.83 -1.32; Ir -0.98 1.83 -1.32; Ir 1.82 0.00 1.95; Si -1.91 0.00 -2.63; Si -2.76 1.67 0.46; Si -2.76 -1.67 0.46; Si 2.82 -1.61 0.41; Si 2.82 1.61 0.41; Ir 1.84 1.95 -1.88; Ir 1.84 -1.95 -1.88; Si 0.00 1.70 2.91; Si 0.00 -1.70 2.91; Si 0.76 -3.32 -0.29; Si 0.76 3.32 -0.29"}, "path": {"about": "These hops can be repeated without end, with any steps between forms that differ by under 0.35 Å, which are taken to have no barrier and aren't listed. Energies here are r²SCAN's with the quicker settings, which can be 0.1 eV or more off, over form A, which is the lowest. A form with no energy wasn't fully relaxed in DFT, and its shape may be a learned potential's.", "forms": {"A": {"energy, eV": 0.0, "form": "The guest lies 1.22 Å from the nearest site, which is one of Si.", "guest's nearest atoms' distances, Å": {"Si": [1.67], "Ir": [2.14, 2.15, 2.15]}}, "B": {"energy, eV": -0.02, "form": "The guest lies 1.39 Å from the nearest site, which is one of Si.", "guest's nearest atoms' distances, Å": {"Si": [1.65, 1.7], "Ir": [2.02]}}}, "hops": [{"from": "B", "to": "B", "in which": "the guest moves 0.84 Å, an atom of Si moves 0.7 Å and an atom of Si moves 0.7 Å", "top, eV": 0.07}, {"from": "B", "to": "B", "in which": "the guest moves 1.32 Å", "top, eV": 0.27}]}, "notes_on_the_results": {"doubts": ["The barrier of a further direction rests on a hop that DFT checked only by single points, as no descent from a saddle confirmed it. Without that hop the quicker settings give 1.75 eV, in place of 1.10."]}, "run_times": ["a perfect crystal, relaxed in r²SCAN in VASP, 4 runs (1 to 8 atoms): 74 to 867 s each on 32 vCPUs (AMD EPYC, Intel Xeon).", "a perfect crystal, relaxed in PBEsol in VASP, 3 runs (1 to 8 atoms): 35 to 683 s each on 32 vCPUs (AMD EPYC).", "a perfect crystal, relaxed in RPBE in VASP, 3 runs (1 to 8 atoms): 33 to 605 s each on 32 vCPUs (AMD EPYC, Intel Xeon).", "a perfect crystal, relaxed in r²SCAN+rVV10 in VASP, 3 runs (1 to 8 atoms): 77 to 1,125 s each on 32 vCPUs (AMD EPYC).", "a reference gas, relaxed in r²SCAN in VASP, with its vibrations, 3 runs (2 to 3 atoms): 197 to 478 s each on 16 vCPUs (AMD EPYC).", "a reference gas, relaxed in PBEsol in VASP, with its vibrations, 3 runs (2 to 3 atoms): 195 to 297 s each on 16 vCPUs (AMD EPYC, Intel Xeon).", "a reference gas, relaxed in RPBE in VASP, with its vibrations, 3 runs (2 to 3 atoms): 90 to 297 s each on 16 vCPUs (AMD EPYC, Intel Xeon).", "a reference gas, relaxed in r²SCAN+rVV10 in VASP, with its vibrations, 3 runs (2 to 3 atoms): 550 to 1,077 s each on 16 vCPUs (AMD EPYC).", "single points in r²SCAN and r²SCAN+rVV10 in VASP, with Bader charges by critic2, and r²SCAN's levels on the fine mesh, 8 runs (96 to 97 atoms): 1,524 to 6,580 s each on 32 vCPUs (AMD EPYC, Intel Xeon).", "a PBEsol single point in VASP, on the coarse mesh, 8 runs (96 to 97 atoms): 367 to 589 s each on 16 vCPUs (AMD EPYC, Intel Xeon).", "a RPBE single point in VASP, on the coarse mesh, 8 runs (96 to 97 atoms): 437 to 713 s each on 16 vCPUs (AMD EPYC).", "a search for forms and paths with the learned potential PET-OMat-S 1.0, which only proposes structures (97 atoms): 834 s on 8 vCPUs (AMD EPYC).", "a search for forms and paths with the learned potential PET-MAD-S 1.6, which only proposes structures (97 atoms): 1,092 s on 8 vCPUs (AMD EPYC).", "the choice of the next runs, with any further paths from the learned potential PET-OMat-S 1.0, 11 runs: 2 to 141 s each on 4 vCPUs (AMD EPYC, Intel Xeon).", "a r²SCAN single point in VASP, to screen a proposed structure, 52 runs (97 atoms): 372 to 790 s each on 16 vCPUs (AMD EPYC, Intel Xeon).", "a r²SCAN relaxation in VASP, with the guest's force constants, 5 runs (97 atoms): 1,090 to 3,856 s each on 32 vCPUs (AMD EPYC).", "a r²SCAN search for a saddle in VASP, with the guest's force constants and a descent to its ends, 6 runs (97 atoms): 4,121 to 6,594 s each on 32 vCPUs (AMD EPYC, Intel Xeon).", "PBEsol single points in VASP, with and without spin, 2 runs (97 atoms): 1,338 to 1,545 s each on 16 vCPUs (AMD EPYC)."]}